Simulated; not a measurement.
{"formula": "Ba2PdAuAl6", "space_group": "R-3m", "property": "orbital make-up of the electronic states", "method": {"name": "r²SCAN, with Löwdin's projections of the states", "program": "our DFT code", "known_error": "In our tests on 61 crystals, our DFT code and VASP agreed within 0.05 eV on a centre and 1 point on a share nine times in ten, but another choice of orbitals often changes a share by 10 to 60% of itself, and typically moves a centre by 0.1 eV, or by 0.3 for an early metal's d and 0.7 for a metal's p."}, "notes": ["Our DFT code projects the states on free atoms' orbitals, made orthogonal by Löwdin's method, and our own script averages over energy, so counts and shares are approximate.", "A shell's centre is the mean energy of the middle 80% of its filled states, over all its element's atoms, and its marks are the means around their 10% and 90% points. Its count includes its share of the bonds, so a formally empty shell has one too.", "Energies are from the Fermi level, and states are counted down to −12 eV, or −17 for Ba 5p and Al 3p. A shell may have gaps between its marks, so its centre is a mean and needn't be a level. Weight in a distant band can pull a mark far out, and the centre too.", "Densities of states are of both spins, and are converged to about 5%, except beside narrow peaks and in dips. Those at the Fermi level are averaged over about 0.1 eV, so beside a steep edge they take in its tail.", "The rest of the states lies in shells that aren't named, such as most elements' outer s, or in no orbital, as between the atoms. Most metals' empty p shells aren't projected on, so their neighbours' counts and shares take in part of that weight.", "The empty d shell of Ba is projected on for the shares, and not for the counts.", "The d shell of Ba is wide enough to take in part of the neighbours' states, so its weight at the Fermi level can be too high.", "These states are calculated without spin–orbit coupling, which would split Au 5d and Ba 5p."], "values": {"filled_shells": {"Ba 5p": {"electrons_per_atom": 6.0, "centre_eV": -14.1, "lower_mark_eV": -14.3, "upper_mark_eV": -13.6}, "Pd 4d": {"electrons_per_atom": 9.4, "centre_eV": -4.62, "lower_mark_eV": -5.8, "upper_mark_eV": -3.3}, "Au 5d": {"electrons_per_atom": 9.6, "centre_eV": -5.49, "lower_mark_eV": -6.5, "upper_mark_eV": -4.6}, "Al 3p": {"electrons_per_atom": 2.4, "centre_eV": -3.19, "lower_mark_eV": -7.5, "upper_mark_eV": -0.8}}, "states_at_the_fermi_level_per_eV_per_atom": 0.24, "mean_states_per_eV_per_atom_in_ranges_from_the_fermi_level": {"−1.5 to 0 eV": 0.41, "−0.3 to 0 eV": 0.25, "0 to 0.3 eV": 0.23, "0 to 1.5 eV": 0.41}, "shares_at_the_fermi_level_percent": {"Al 3p": 47, "Ba 5d": 23, "Au 5d": 4, "Pd 4d": 3, "the rest": 23}, "states_at_the_fermi_level_per_eV_per_atom_of_its_element": {"Ba 5d": 0.27, "Pd 4d": 0.081, "Au 5d": 0.083, "Al 3p": 0.18}}, "structure": {"cell": {"a": 6.654, "c": 18.16}, "sites": [["Ba", "6c", 0, 0, 0.202], ["Pd", "3a", 0, 0, 0], ["Au", "3b", 0, 0, 0.5], ["Al", "18h", 0.1312, 0.8688, 0.6212]], "relaxed_in": "r²SCAN", "starting_structure": "a calculated one from the Alexandria database"}, "ground_state": {"method": "r²SCAN", "program": "our DFT code", "energy_above_hull_meV_per_atom": 40, "magnetic_order": "none"}, "notes_on_the_results": {"notes": ["Within 1.5 eV of the Fermi level the density of states, per eV and atom and averaged over about 0.1 eV, is highest (0.66) at the upper end of that range. Within 1.5 eV of the Fermi level it is lowest (0.22) at +0.15 eV."]}, "run_times": {"this_property": ["Our DFT code, r²SCAN single point with density of states, 2 runs (10 atoms, 7×7×7 k-mesh, 12×12×12 k-mesh for the density of states): 19 to 22 s each on 16 vCPUs (AMD EPYC).", "Of these, the runs added for the analysis of the shells (methods run: r²SCAN) used 5.9 vCPU-minutes.", "Of these, the runs added for the analysis of the Fermi level (methods run: r²SCAN) used 5.1 vCPU-minutes.", "A calculation may also rest on runs that weren't added for it."]}}